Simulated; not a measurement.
{"formula": "BaAu2SnSe4", "space_group": "C222_1", "property": "Mössbauer parameters", "of": {"nucleus": "197Au"}, "method": {"name": "r²SCAN+rVV10", "program": "dft", "known_error": "Those of linear gold(I) were 11 to 38% too small, and those of square-planar gold(III) up to 1.9 mm/s off, most of all where the measured one is near zero."}, "notes": ["Spin–orbit coupling is left out, which can move the gradients at and beside Au and Sn. In our tests it moved some heavy elements' by next to nothing, and Bi's in Bi₂Se₃ by over half."], "caution": "The crystal's structure or ground state is in some doubt; see the notes after the results.", "values": {"sites": {"Au": {"isomer_shift_mm_per_s": null, "quadrupole_splitting_mm_per_s": -4.4, "Vzz_1e21_V_per_m2": -41.2, "asymmetry": 0.2, "Vzz_axis": "towards a neighbouring Se"}}}, "structure": {"cell": {"a": 6.977, "b": 11.392, "c": 11.334}, "sites": [["Ba", "4b", 0, 0.2214, 0.25], ["Au", "8c", 0.012, 0.0907, 0.5936], ["Sn", "4a", 0.4893, 0, 0], ["Se", "8c", 0.2081, 0.3185, 0.9999], ["Se", "8c", 0.2221, 0.4871, 0.3144]], "relaxed_in": "r²SCAN+rVV10", "starting_structure": "a guess, made by putting other elements into another crystal's structure, and relaxing or resizing it with learned potentials"}, "ground_state": {"method": "r²SCAN+rVV10", "program": "dft", "energy_above_hull_meV_per_atom": 0, "magnetic_order": "none"}, "notes_on_the_results": {"notes": ["The parameters are for atoms at rest. Velocities are for the γ ray of 77.3 keV. The splitting has the sign of eQVzz, for the ground level's tabulated quadrupole moment Q of +547 mb (Stone, IAEA, INDC(NDS)-0833, 2021).", "At Au the isomer shift comes out as +1.75 mm/s.", "By Löwdin's projections in the DFT code, Au's d orbitals hold 9.71 electrons, and dxy + dx²−y² − (dxz + dyz)/2 − dz² is +0.19, with z along the axis of Vzz. These counts move charge from anions to cations, so they compare only between sites with like neighbours, and to about 0.03 electron. A positive imbalance makes Vzz more positive, but uneven p orbitals, which aren't counted, often outweigh it.", "The isomer shift is against a source in Pt, from the density at the nucleus by a straight line that is fitted to the measured shifts of 12 sites. It misses those by nearly a fifth of their range, so the shift isn't given as a value.", "The remaining notes are on the crystal's structure and ground state.", "Learned potentials relaxed some other structures of this formula and put them higher, and DFT didn't calculate them, so one may still be lower.", "At its size, the gap in r²SCAN+rVV10 is typically 20 to 40% too narrow, by our tests, and can be under half the real one."]}, "run_times": {"this_property": ["r²SCAN+rVV10 single point with electric field gradients (16 atoms, 96 k-points): 26 s on 4 vCPUs (Intel Xeon).", "r²SCAN+rVV10 single point (16 atoms, 96 k-points): 25 s on 16 vCPUs (AMD EPYC).", "Together these used 8.4 vCPU-minutes."]}}